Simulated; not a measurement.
{"formula": "MgIr6Si4", "space_group": "P-6m2", "property": "electric field gradients and quadrupole couplings", "method": {"name": "r²SCAN", "program": "dft", "known_error": "These runs use's own PAW data, which differ from the ground state's."}, "notes": ["The gradients are for atoms at rest. Vzz is the tensor's principal value of largest size. A coupling is the size of eQVzz/h, for the isotope's tabulated quadrupole moment Q (Stone, IAEA, INDC(NDS)-0833, 2021). A site's number counts its element's sites in the structure's order.", "Spin–orbit coupling is left out, which can move the gradients at and beside Ir. In our tests it moved some heavy elements' by next to nothing, and Bi's in Bi₂Se₃ by over half."], "caution": "Some of these results are doubtful; see the notes after them.", "structure": {"cell": {"a": 7.015, "c": 3.705}, "sites": [["Mg", "1a", 0, 0, 0], ["Ir", "3j", 0.5339, 0.4661, 0], ["Ir", "3k", 0.1942, 0.8058, 0.5], ["Si", "1c", "1/3", "2/3", 0], ["Si", "3k", 0.806, 0.194, 0.5]], "relaxed_in": "r²SCAN", "starting_structure": "a calculated one from the Alexandria database"}, "values": {"sites": {"Mg": {"Vzz_1e21_V_per_m2": -0.71, "asymmetry": 0.0, "isotope": "25Mg", "quadrupole_coupling_size_MHz": 3.43, "highest_NQR_line_MHz": 1.03}, "Ir1": {"Vzz_1e21_V_per_m2": 14.6, "asymmetry": 0.12, "Vzz_axis": "at right angles to c", "isotope": "191Ir", "quadrupole_coupling_size_MHz": 289, "highest_NQR_line_MHz": 145}, "Ir2": {"Vzz_1e21_V_per_m2": -15.7, "asymmetry": 0.06, "Vzz_axis": "at right angles to c", "isotope": "191Ir", "quadrupole_coupling_size_MHz": 309, "highest_NQR_line_MHz": 155}, "Si1": {"Vzz_1e21_V_per_m2": 1.22, "asymmetry": 0.0}, "Si2": {"Vzz_1e21_V_per_m2": -3.37, "asymmetry": 0.9}}}, "ground_state": {"method": "r²SCAN", "program": "dft", "energy_above_hull_meV_per_atom": 9, "magnetic_order": "none"}, "notes_on_the_results": {"notes": ["By Löwdin's projections in the DFT code, Ir1's d orbitals hold 8.09 electrons, and dxy + dx²−y² − (dxz + dyz)/2 − dz² is +0.04, with z along the axis of Vzz; Ir2's d orbitals hold 8.21 electrons, and dxy + dx²−y² − (dxz + dyz)/2 − dz² is +0.11, with z along the axis of Vzz. These counts move charge from anions to cations, so they compare only between sites with like neighbours, and to about 0.03 electron. A positive imbalance makes Vzz more positive, but uneven p orbitals, which aren't counted, often outweigh it.", "The gradient at Ir1 and Ir2 is less sure than the known error says.", "At Mg, Si1 and Si2, a coarser mesh of k-points may change the gradient by up to a quarter, or by 0.04 × 10²¹ V/m² where it is small.", "Where the asymmetry is near 1, Vzz's sign and axis say little."]}, "run_times": {"this_property": ["r²SCAN single point with electric field gradients (11 atoms, 1,377 k-points): 1.7 min on 4 vCPUs (Intel Xeon).", "r²SCAN single point with electric field gradients on a coarser k-mesh as a check (11 atoms, 637 k-points): 37 s on 4 vCPUs (Intel Xeon).", "r²SCAN single point (11 atoms, 637 k-points): 29 s on 4 vCPUs (AMD EPYC).", "Together these used 11 vCPU-minutes."]}}